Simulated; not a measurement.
{"formula": "BaZnGaAl2", "space_group": "I4mm", "property": "plasma frequency and Fermi velocity", "method": {"name": "r²SCAN", "program": "The DFT code and BoltzTraP2 26.3.1", "known_error": "In our tests on 28 metals, its plasma frequencies missed the measured ones by 13% in the median and were mostly too high, most of all in the magnets Fe and FeSn, at 1.7 and 2.6 times the measured."}, "notes": ["BoltzTraP2 interpolated the bands from 444 irreducible k-points. The sums over the Fermi surface are at 300 K, without spin–orbit coupling. The plasma frequency is Drude's, unscreened. All electrons are taken to have one mean free path λ, which isn't calculated. Correlations that make electrons heavier are left out."], "values": {"plasma_frequency_eV": 4.55, "rms_fermi_velocity_1e5_m_per_s": 6.62, "resistivity_times_mean_free_path_1e-16_ohm_m2": 17.5, "lowest_plasma_frequency_eV": 3.0, "highest_plasma_frequency_eV": 5.15, "resistivity_times_mean_free_path_along_best_axis_1e-16_ohm_m2": 14.4, "resistivity_times_mean_free_path_along_worst_axis_1e-16_ohm_m2": 30.2}, "structure": {"cell": {"a": 4.4, "c": 11.474}, "sites": [["Ba", "2a", 0, 0, 0], ["Zn", "2a", 0, 0, 0.3802], ["Ga", "2a", 0, 0, 0.6151], ["Al", "4b", 0, 0.5, 0.2514]], "relaxed_in": "r²SCAN", "starting_structure": "a calculated one from the Open Quantum Materials Database"}, "ground_state": {"method": "r²SCAN", "program": "dft", "energy_above_hull_meV_per_atom": 0, "magnetic_order": "none"}, "notes_on_the_results": {"notes": ["The plasma frequency is 5.15 eV in the ab plane and 3.00 along c, with a root mean square of 4.55. On their own k-mesh, these sums have 0.40 states per eV and atom at the Fermi level.", "The resistivity times λ is 14.4 × 10⁻¹⁶ Ω m² in the ab plane and 30.2 along c, with a harmonic mean of 17.5."]}, "run_times": {"this_property": ["r²SCAN single point with band energies, 4 runs (5 atoms, 400 k-points): from 14 s (bands at 87 k-points) to 26 s (bands at 320 k-points) on 4 vCPUs (AMD EPYC), summing to 83 s.", "r²SCAN single point with band energies (5 atoms, 400 k-points, bands at 444 k-points): 9 s on 16 vCPUs (AMD EPYC).", "BoltzTraP2, band interpolation and Boltzmann transport, 3 runs (5 atoms): from 7 s (3 bands, 444 irreducible k-points) to 8 s (3 bands, 180 irreducible k-points) on 4 vCPUs (AMD EPYC), summing to 23 s.", "Together these used 9.5 vCPU-minutes."]}}